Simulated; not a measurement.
{"formula": "Ca9In4H", "space_group": "I4/m", "property": "Bader charges", "method": {"name": "r²SCAN, with Bader's analysis of the density", "program": "our DFT code", "known_error": "In our tests on over 100 crystals, our DFT code's and VASP's mean charges of an element differed by 0.01 e in the median, and by about 0.3 e at most, in perchlorates, where our DFT code's match a calculation with all the electrons."}, "notes": ["Sites are numbered by element in the order of the structure's list, and are given only where an element's atoms differ by 0.05 e or more.", "A Bader charge is not an oxidation state: in a salt it's usually smaller, and in an alloy it also counts how the atoms share the space.", "Our own script averages the atoms' charges, and gives any maximum of the density on a bond between two like atoms of a non-metal or metalloid to those atoms.", "Electrons between the atoms, as in an electride, count as an atom's unless the density has a maximum there."], "structure": {"cell": {"a": 12.497, "c": 5.37}, "sites": [["Ca", "2a", 0, 0, 0], ["Ca", "8h", 0.1135, 0.3778, 0], ["Ca", "8h", 0.3174, 0.5993, 0], ["In", "8h", 0.0995, 0.7621, 0], ["H", "2b", 0, 0, 0.5]], "relaxed_in": "r²SCAN", "starting_structure": "a calculated one, made by putting other elements into a structure from the Materials Project or the Crystallography Open Database and relaxing it with the learned potential PET-OMat"}, "values": {"mean_charges_e": {"Ca": 1.26, "In": -2.61, "H": -0.88}, "charges_of_unlike_sites_e": {"Ca1": 1.29, "Ca2": 1.23, "Ca3": 1.28}, "mean_basin_volumes_Å3": {"Ca": 17.7, "In": 61.2, "H": 14.8}}, "ground_state": {"method": "r²SCAN", "program": "our DFT code", "energy_above_hull_meV_per_atom": 8, "magnetic_order": "none"}, "run_times": {"this_property": ["Our DFT code, r²SCAN single point with Bader charges (14 atoms, 320 k-points): 17 s on 16 vCPUs (Intel Xeon)."]}}